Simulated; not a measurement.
{"formula": "GeTe", "space_group": "R3m", "property": "point defect", "of": {"defect": "I on Te's site"}, "method": {"name": "r²SCAN+rVV10 supercell at one k-point, searched from several starting structures in PBEsol, corrected for its size, and set against HSE06's band edges, with the energies of the states that are stable or nearly so from a larger supercell of 100 atoms", "program": "VASP 6.6.1, with our DFT code for the band edges and the permittivity, and pydefect 0.10.1 for the correction", "known_error": "Twenty donors' levels were 0.15 eV from measured ones on average, but the seven deeper than 0.1 eV were 0.4 off and the worst 1.4; formation energies were 0.5 eV off for Schottky and Frenkel pairs, nearly all in halides, and a like calculation of neutral oxygen vacancies was 0.8 eV off; those tests had no larger supercell."}, "notes": ["Charges from +1 to −1 were calculated, in a supercell of 50 atoms whose images lie 10.8 Å apart. There, at one mean-value k-point, away from Γ, VASP relaxed eleven defect structures with PBEsol, and then, with r²SCAN+rVV10, the best at each charge that the defect held. A relaxation stops, often at its first step in the second functional, once it is predicted to gain under 4 meV more in the first or 8 meV in the second, and that gain is counted. One that runs out of steps may have up to 50 meV left. The size correction (after Kumagai and Oba) uses a static permittivity of 39 to 104 by axis.", "I₂ is taken as no richer than at 1000 K and 1 bar, and all else is at 0 K.", "A DX centre isn't ruled out, since the search has missed that deep state of charge −1 in other such donors. Only the nearest neighbours are listed, so longer bonds may be left out.", "The remaining notes are on the crystal's structure and ground state.", "A real form can lie above another if it is made at high pressure or temperature. DFT can also misrank two forms, as r²SCAN puts rutile above anatase, and hcp Co above bcc.", "Without spin–orbit coupling, a narrow gap in r²SCAN+rVV10 of a compound of Sb, Te, Hg or Tl can be too wide as well as too narrow."], "caution": "Some of these results are doubtful; see the notes after them.", "structure": {"cell": {"a": 4.172, "c": 10.81}, "sites": [["Ge", "3a", 0, 0, 0], ["Te", "3a", 0, 0, 0.4677]], "relaxed_in": "r²SCAN+rVV10", "starting_structure": "a calculated one from the Materials Project"}, "values": {"host_band_gap_eV": 0.73, "stable_charges": [1, 0], "further_charges_may_be_stable": true, "transition_levels": [{"charges": "+1/0", "above_valence_band_eV": 0.72, "below_conduction_band_eV": 0.0, "kind": "shallow donor"}], "formation_energy_with_fermi_level_at_valence_band_top_eV": {"+1": 1.14, "0": 1.86}, "formation_energy_with_fermi_level_in_mid_gap_eV": 1.5, "growth_for_these_energies": {"favours_the_defect": "most", "chemical_potentials_from_elements_at_0_K_eV": {"I": -1.06, "Te": -0.09}, "in_equilibrium_with": ["elemental Ge", "I₂ gas at 1000 K and 1 bar"]}}, "ground_state": {"method": "r²SCAN+rVV10", "program": "our DFT code", "energy_above_hull_meV_per_atom": 24, "magnetic_order": "none"}, "notes_on_the_results": {"notes": ["Aligned by the mean electrostatic potential, HSE06's valence-band top lies 0.09 eV below r²SCAN+rVV10's, and its conduction-band bottom 0.12 eV above r²SCAN+rVV10's, whose gap is 0.52 eV with the supercell's settings. These values leave out spin–orbit coupling, which narrows the ground state's gap by 0.08 eV. Unless it is said below, a deep level stays put while those edges move, so its depth changes by that edge's shift.", "With r²SCAN+rVV10, VASP also relaxed the states that are stable or nearly so in a larger supercell, of 100 atoms whose images lie 14.0 Å apart, and corrected them likewise. That changed their energies by −0.03 eV at +1 and +0.05 eV at 0. The results include those changes, while the structures and any other state's energy are the first cell's. Counting from the valence-band top, the first cell alone gave (+1/0) shallow, under 0.01 eV from the conduction-band bottom by a hydrogen-like model.", "The level (+1/0) is shallow: no deeper state of its electron was found by a search that began in PBEsol, and a hydrogen-like model with a calculated band mass of 0.19 free-electron masses binds it by under 0.01 eV.", "At a charge of +1, it has 6 Ge at 3.03 to 3.33 Å, where Te had 6 Ge at 2.81 to 3.23 Å.", "With the Fermi level at the valence-band top, the formation energy is 2.92 eV at a charge of −1. By these runs that charge is never stable, and in a larger cell the defect may not keep it.", "The remaining notes are on the crystal's structure and ground state.", "The crystal lies 24 meV per atom above another structure of this formula, one from Alexandria in space group R-3m, whose strongest bonds, judged by their lengths, form layers."]}, "run_times": {"this_property": ["Our DFT code, r²SCAN single point, 2 runs (2 atoms): 4 s (9×9×9 k-mesh) and 7 s (196 k-points) on 4 vCPUs (Intel Xeon).", "Our DFT code, r²SCAN single point with band energies, 4 runs (2 atoms): from 4 s (432 k-points, bands at 45 k-points) to 12 s (432 k-points, bands at 249 k-points) on 4 vCPUs, summing to 24 s.", "Our DFT code, HSE06 single point with band energies (2 atoms, 7×7×7 k-mesh, bands at 8 k-points): 24 s on 16 vCPUs (AMD EPYC).", "Our DFT code, r²SCAN DFPT Γ-point phonons, permittivity and Born charges with their ground state (2 atoms, 9×9×9 k-mesh, 18×18×18 k-mesh for the density and further k-points of its own for the field's response): 2.0 min on 4 vCPUs (AMD EPYC).", "pydefect, finite-size charge corrections, 12 runs: 2 to 3 s each on 4 vCPUs (Intel Xeon), summing to 25 s.", "Its runs, timed or not, include those on the perfect crystal, and any on an element, but not those behind its hull of competing phases."]}}